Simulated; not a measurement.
{"formula": "LuNiB4", "space_group": "Pbam", "property": "Bader charges", "method": {"name": "r²SCAN, with Bader's analysis of the density", "program": "our DFT code", "known_error": "In our tests on over 100 crystals, our DFT code's and VASP's mean charges of an element differed by 0.01 e in the median, and by about 0.3 e at most, in perchlorates, where our DFT code's match a calculation with all the electrons."}, "notes": ["Sites are numbered by element in the order of the structure's list, and are given only where an element's atoms differ by 0.05 e or more.", "A Bader charge is not an oxidation state: in a salt it's usually smaller, and in an alloy it also counts how the atoms share the space.", "Our own script averages the atoms' charges, and gives any maximum of the density on a bond between two like atoms of a non-metal or metalloid to those atoms.", "Electrons between the atoms, as in an electride, count as an atom's unless the density has a maximum there."], "structure": {"cell": {"a": 5.837, "b": 11.321, "c": 3.337}, "sites": [["Lu", "4g", 0.1271, 0.1503, 0], ["Ni", "4g", 0.1338, 0.4117, 0], ["B", "4h", 0.0218, 0.6921, 0.5], ["B", "4h", 0.114, 0.5477, 0.5], ["B", "4h", 0.1364, 0.9672, 0.5], ["B", "4h", 0.2138, 0.8144, 0.5]], "relaxed_in": "r²SCAN", "starting_structure": "a calculated one from the Materials Project"}, "values": {"mean_charges_e": {"Lu": 1.76, "Ni": 0.23, "B": -0.5}, "charges_of_unlike_sites_e": {"B1": -0.5, "B2": -0.52, "B3": -0.46, "B4": -0.5}, "mean_basin_volumes_Å3": {"Lu": 11.8, "Ni": 9.8, "B": 8.4}}, "ground_state": {"method": "r²SCAN", "program": "our DFT code", "energy_above_hull_meV_per_atom": 0, "magnetic_order": "none"}, "run_times": {"this_property": ["Our DFT code, r²SCAN single point with Bader charges (24 atoms, 396 k-points): 27 s on 16 vCPUs (AMD EPYC)."]}}